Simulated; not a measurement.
{"formula": "ZnGa2Te4", "space_group": "I-4", "property": "surface energy and band edges", "of": {"face": "(0 0 1)", "terminations": ["half a plane of Ga, with 2 Te at 1.38 Å beneath it as cut", "half a plane of Ga, with 2 Te at 1.38 Å beneath it as cut"]}, "method": {"name": "r²SCAN+rVV10 on a slab, with HSE06 for the band edges that are marked so", "program": "dft", "known_error": "In our tests on ten faces, ionisation energies were on average 0.4 eV off in HSE06 and 0.8 in r²SCAN, and up to 1.1 and 1.7 too low (MgO), and seven faces' affinities 0.3 and 0.4 eV off on average, and up to 0.9 and 1.2; the surface energy is untested."}, "notes": ["The band edges are the crystal's own, and leave out the face's states in the gap, which either side may hold.", "The cut leaves half of one plane on each side, and a face that ends in a whole plane can have very different values.", "The cut breaks 5.6 Ga–Te (2.63 Å) bonds per nm², for the two new faces together.", "The slab's two sides end in the same planes, but their atoms may lie differently, so its energy and stress are their means, and any pair of numbers has one for each.", "The slab is bare and stoichiometric. A learned potential (PET-OMat) chose its cut and starting positions, from which r²SCAN+rVV10 relaxed it, with its middle held. A reconstruction may have been missed.", "The remaining notes are on the crystal's structure and ground state.", "The gap in r²SCAN+rVV10 is typically 20 to 30% too narrow, by our tests.", "With spin–orbit coupling a gap in r²SCAN+rVV10 is usually too narrow, so it needn't be nearer the real one than the gap without."], "caution": "Some of these results are doubtful; see the notes after them.", "values": {"mean_surface_energy_J_per_m2": 0.63, "ionisation_energy_eV": [5.11, 5.11], "electron_affinity_eV": [3.73, 3.73], "ionisation_energy_hse06_eV": [5.28, 5.28], "electron_affinity_hse06_eV": [3.47, 3.48], "empty_surface_states_below_conduction_bottom_eV": 0.36, "mean_tensile_surface_stress_averaged_over_directions_N_per_m": 1.0, "outer_atoms_move_out_from_slab_middle_A": [{"Ga": -0.07}, {"Ga": -0.14}]}, "structure": {"cell": {"a": 5.971, "c": 11.811}, "sites": [["Zn", "2a", 0, 0, 0], ["Ga", "2b", 0, 0, 0.5], ["Ga", "2c", 0, 0.5, 0.25], ["Te", "8g", 0.2327, 0.2645, 0.6335]], "relaxed_in": "r²SCAN+rVV10", "starting_structure": "a calculated one from the Materials Project", "slab": {"atoms": 56, "thickness_A": 23.6, "surface_cell": {"a": 5.97, "b": 11.94, "gamma": 90.0}}}, "ground_state": {"method": "r²SCAN+rVV10", "program": "dft", "energy_above_hull_meV_per_atom": 0, "magnetic_order": "none"}, "notes_on_the_results": {"notes": ["Relaxing forms new Te–Te bonds of 2.84 Å.", "It moves Ga atoms by up to 1.3 Å, so the values are of a face that has rearranged, and may no longer end as it was cut.", "The values leave out spin–orbit coupling, which takes the crystal's gap from 1.38 to 1.11 eV, and can move both band edges."]}, "run_times": {"this_property": ["The learned potential PET-OMat, first guess at the structure, which DFT may not use (7 atoms): 9 s on 4 vCPUs (AMD EPYC).", "The learned potential PET-OMat, screening and relaxations of candidate slabs, 5 runs (at most 128 atoms): from 45 s (1 face) to 3.5 min (14 faces) on 16 vCPUs, summing to 7.1 min.", "r²SCAN+rVV10 single point, 31 runs: from 8 s (14 atoms, 40 k-points) to 7.0 min (84 atoms, 32 k-points, cell with vacuum) on 16 vCPUs (AMD EPYC), summing to 38 min.", "r²SCAN+rVV10 single point, 4 runs: from 11 s (7 atoms, 54 k-points) to 18 s (14 atoms, 36 k-points) on 4 vCPUs (AMD EPYC), summing to 58 s.", "r²SCAN+rVV10 single point, 3 runs (7 atoms): from 8 s (64 k-points) to 1.7 min (1,024 k-points) on 4 vCPUs, summing to 2.0 min.", "r²SCAN+rVV10 single point (14 atoms, 36 k-points): 9 s on 16 vCPUs (Intel Xeon).", "r²SCAN+rVV10 relaxation in a fixed cell, 6 runs (cell with vacuum): from 32 s (28 atoms, 6 k-points, 5 steps) to 2.0 min (84 atoms, 4 k-points, 6 steps) on 16 vCPUs (AMD EPYC), summing to 7.8 min.", "r²SCAN+rVV10 single point with band energies, 3 runs (cell with vacuum): from 90 s (42 atoms, 8 k-points, bands at 18 k-points) to 2.9 min (84 atoms, 6 k-points, bands at 14 k-points) on 16 vCPUs (AMD EPYC), summing to 6.7 min.", "r²SCAN+rVV10 single point with band energies, 2 runs (7 atoms, bands at 1 k-point): 8 s (32 k-points) and 9 s (75 k-points) on 4 vCPUs (AMD EPYC).", "HSE06 single point with band energies (7 atoms, 75 k-points, bands at 4 k-points): 24 s on 16 vCPUs (AMD EPYC).", "HSE06 single point, 3 runs (cell with vacuum): from 1.7 min (28 atoms, 6 k-points) to 3.7 min (56 atoms, 4 k-points) on 16 vCPUs (AMD EPYC), summing to 9.0 min.", "Together these used 19 vCPU-hours.", "These runs were for 10 cuts of its faces together."]}}